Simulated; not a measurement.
{"formula": "K2PdBr2Cl2", "space_group": "Pmm2", "property": "refractive index and optical absorption", "method": {"name": "r²SCAN+rVV10 by independent particles, moved to HSE06's gap, without excitons, local fields, phonons or spin–orbit coupling", "program": "dft", "known_error": "In our tests on 54 crystals with direct gaps over 1.2 eV, it missed the refractive index measured below the gap by 3% on average, while Abbe numbers were about a quarter too high, and absorption near the edge was often only half the measured."}, "notes": ["If this gap lies between the filled and the empty d levels of Pd, excitations within that shell can absorb light far below it.", "The onsets share the error of HSE06's gap. We have no test on such crystals, and in our tests on nine compounds of Pd, Pt or Ir without moments, none an oxide, fluoride or chloride, HSE06 missed the measured gap by 0.3 eV on average, either way.", "Coordinates of k are in the reciprocal axes of the conventional cell.", "The remaining notes are on the crystal's structure and ground state.", "In our tests on compounds of Rh, Ir, Pd, Pt or Au with oxygen or a halogen, the gap in r²SCAN+rVV10 was typically 30 to 50% narrower than HSE06's, which may itself be too wide."], "caution": "Some of these results are doubtful; see the notes after them.", "structure": {"cell": {"a": 4.103, "b": 7.192, "c": 7.176}, "sites": [["K", "1a", 0, 0, 0], ["K", "1b", 0, 0.5, 0.4576], ["Pd", "1c", 0.5, 0, 0.4808], ["Br", "2h", 0.5, 0.2397, 0.7205], ["Cl", "2h", 0.5, 0.2297, 0.2505]], "relaxed_in": "r²SCAN+rVV10", "starting_structure": "a calculated one from the Open Quantum Materials Database"}, "values": {"refractive_index_at_long_wavelengths": 1.79, "electronic_permittivity": 3.2, "refractive_index_at_589_nm": 1.84, "refractive_index_at_589_nm_by_polarisation": {"along a": 1.65, "along b": 1.94, "along c": 1.93}, "birefringence_at_long_wavelengths": 0.242, "birefringence_at_589_nm": 0.292, "abbe_number": null, "onset_of_direct_absorption_at_1_per_μm_eV": 3.58, "onset_above_band_gap_eV": 0.94, "onset_of_direct_absorption_at_10_per_μm_eV": 4.04, "direct_absorption_at_589_nm_per_μm": 0, "efficiency_of_an_ideal_solar_cell_0.5_μm_thick_by_direct_absorption_percent": 1.5}, "ground_state": {"method": "r²SCAN+rVV10", "program": "dft", "energy_above_hull_meV_per_atom": 1, "magnetic_order": "none"}, "notes_on_the_results": {"notes": ["Every transition is moved up by 1.21 eV, which makes the least direct gap 2.70 eV, as in HSE06. The band gap in HSE06 is 2.64 eV, and without phonons nothing is absorbed between the two.", "The transition across r²SCAN+rVV10's least direct gap, at the zone-boundary point k = (0, 0.5, 0.5), is forbidden or nearly so: its Kane energy 2|p|²/m is under 0.01 eV. The first transition at that point whose mean Kane energy is 1 eV or more lies 2.55 eV higher.", "Direct absorption that is under 1 per μm, but can still matter in a thick piece, begins at the least direct gap of 2.70 eV.", "Some polarisation reaches 1 per μm at 3.32 eV, and at 5.90 eV all of them do, a spread of 2.58 eV. By axis, it is first reached at 5.90 eV along a, 3.32 eV along b and 3.54 eV along c.", "Up to 10 eV, the mean ε₂, smoothed by 0.1 eV, has peaks of 1.2 at 4.1 eV, 3.3 at 4.7 eV, 3.2 at 5.6 eV and 2.4 at 6.3 eV.", "The mean index rises by 0.0451 from 656 to 486 nm, for an Abbe number of 18.7, which doesn't count, since the crystal absorbs at or near those wavelengths.", "Sunlight (AM1.5G) offers 4.6 mA/cm² above the band gap of 2.64 eV, of which a film 500 nm thick on a mirror, with no reflection at its front, absorbs 0.7 by direct transitions. With only the radiative loss of a perfect absorber with that gap, a film's efficiency would be 1.5%.", "Spin–orbit coupling, which is left out, narrows the band gap by 0.06 eV, and may move the onsets by as much."]}, "run_times": {"this_property": ["HSE06 single point with band energies (7 atoms, 64 k-points, bands at 1 k-point): 17 s on 16 vCPUs (Intel Xeon).", "r²SCAN+rVV10 single point with independent-particle optics (7 atoms, 72 k-points, 36-point k-mesh for the optics, 75 bands, k·p interpolation between the k-points): 79 s on 4 vCPUs (Intel Xeon).", "r²SCAN+rVV10 single point with independent-particle optics (7 atoms, 72 k-points, 1 k-point for the optics, 17 empty bands): 40 s on 4 vCPUs (Intel Xeon).", "Together these used 12 vCPU-minutes."]}}